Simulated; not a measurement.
{"defect": "Al in place of N", "place": "1.8 Å from the electrode's outer plane at interface 1", "stack": "amorphous ZrO₂ between TiN(001) electrodes with 5.2 more O per nm²", "series": ["The electrode's outermost N site at interface 1, in a stack of amorphous ZrO₂ between TiN(001) electrodes with 5.2 more O per nm², by what takes it", "Al in place of N, in a stack of amorphous ZrO₂ between TiN(001) electrodes with 5.2 more O per nm², by its depth"], "model": "The clean cell has 298 atoms and an area of 116 Å², with sides of 10.8 and 10.8 Å. It repeats the electrode and the oxide with no vacuum, so it's a shorted capacitor with two interfaces, whose outer planes of metal are 19.7 Å apart. The electrode is 5 atomic planes of rock-salt TiN(001). It has r²SCAN's lattice. The oxide has 6 O atoms beyond its formula for each interface. So thin a glass lies partly in layers along the electrodes. The learned potential PET-MAD melted the oxide and cooled it over 19 ps to its bulk's density, with springs that kept the electrode whole and the layers from mixing. r²SCAN took the lowest of 3 such stacks, tried 28 local disturbances on it (none of the last round lowered it by over 0.06 eV), and relaxed its atoms and period. It is one model, and a real interface has many structures. A barrier comes from a straight line through the oxide's inner potentials, extended towards the metal, though in a glass they can bend. ", "method": "Plane-wave PAW DFT, with waves that fade out about a cutoff of 510 eV and end at 561, a shifted 2×2×1 k-mesh and 0.2 eV of Gaussian smearing, extrapolated to none. The meta-GGA r²SCAN relaxed all the atoms. The screened hybrid HSE06, the meta-GGA LAK and the GGA PBEsol are single points on its structures. Each functional's last run had a search for lower electronic states, and a free spin unless a note says otherwise. A hybrid gives the oxide the widest gap of these, and is the least suited to the metal. The learned potential PET-MAD relaxed 17 starts at this site. r²SCAN relaxed 3 of the resulting forms. Before r²SCAN's lowest form was chosen, another learned potential relaxed 64 distortions of the best so far, and r²SCAN relaxed 1 of the new forms that it gave. The lattice is the clean stack's. Every formation energy includes r²SCAN's step to a 4×4×1 mesh, which is +0.28 eV. The oxide's band edges are its bulk's in the same functional, lined up by the potential at its inner atoms. A glass's lie in the tails of its bands. The cell is neutral, so any charge on the defect comes from the electrodes, whose Fermi level sets it. Every value is for this cell's 8.6 × 10¹³ defects per cm², with no correction to a lone defect. Inside the oxide that density favours smaller charges, lowers a positive defect's levels and raises a negative one's. No value has vibrations or temperature.", "known_errors": "Against 10 measured barriers for electrons, in stacks with stoichiometric interfaces, HSE06 was 1.34 eV off on average (42% of their size), mostly too low. That failed our check, as it did no better between like cases than predicting no change. Against 8 measured barriers for electrons, in stacks with oxidised interfaces, HSE06 was 0.80 eV off on average (25% of their size), mostly too low. That failed our check, as it did no better between like cases than predicting no change. A defect's shift of the barrier had the measured sign in 9 of 9 cases in HSE06, as a median over sites, though 7 of those medians were under 0.1 eV. No formation energy or size of a shift was checked. Where this model's barriers differ from a real gate's, a defect inside the oxide can take another charge there, and its energy differs by about its charge times that. In r²SCAN, doubling the cell's area (at one k-point) lowered the formation energies of charged defects inside the oxide by 0.07 to 0.21 eV in HfO₂ (four cases, averaging 3.5% of their mean size) and by 0.4 to 0.5 eV in SiO₂ (three, 23%). It moved two in amorphous Al₂O₃ by −0.1 and +0.7 eV, the second of which had rebuilt the small cell's glass, and two at an interface by up to 0.06 eV. A harder search, from other random starts, agreed within 0.02 eV in 22 of 23 sampled cases, and lowered one O vacancy in a glass by 1.4 eV (23%). Both used only PET-MAD. Further starts from another learned potential lowered 5 of 50 cases by over 0.1 eV, by a median of 0.4 eV (19%) and up to 4.8, and the method says whether this case had those. No search annealed, so a lower form can still be missed, above all in a glass.", "notes": ["In r²SCAN O252 has left its own site and taken the N's, so the values include that move.", "In r²SCAN O198 and O252 have moved in a chain, so in effect one O has left its site, 4.2 Å from the electrode's outer plane at interface 1, in the amorphous ZrO₂, for a place 4.7 Å away and in the electrode's outer plane at interface 1. So the values are of the defect together with that rearrangement.", "In r²SCAN the bonding also changed over 5 Å from the defect (Zr218–O280 and O137–Zr152), which is particular to this model, and the bands' shifts include that dipole. Atoms there moved by up to 0.8 Å, so in another cell the energy could differ by half an eV or more."], "conventions": "A formation energy exchanges atoms with fcc Al and N₂ molecules. A solid element has its r²SCAN structure and no spin, and a hybrid's energy for a metal is a doubtful zero. Edges and peaks count from the Fermi level, and the near atoms' places from the defect, with z rising through the oxide from interface 1 to 2. The barrier runs from the Fermi level to the oxide's conduction edge. The bands' shift fades towards a far electrode because the two are shorted. The barrier's shift follows that of the bands back to the nearer interface, and a positive one raises the electrode's effective work function. A peak is one in the density of Kohn–Sham states on the oxide's atoms near the defect, between −5 and +2.8 eV, and isn't a charge transition level. An orbital of both spins that lay wholly on those atoms would count as two states.", "the_site_in_the_clean_stack_in_r²SCAN": [{"atom": "N108", "bonds_angstrom": ["Ti 1.99", "Ti 2.11", "Ti 2.14", "Ti 2.16", "Ti 2.23"], "bader_charge": -1.62}], "electron_barrier_of_the_clean_interface_eV": {"HSE06": 2.13, "LAK": 1.77, "r²SCAN": 1.78, "PBEsol": 1.55}, "agreement_of_the_functionals": {"formation_energy": "the same sign in all, with a spread of 1.69 eV, or 159% of its mean size", "shift_of_the_barrier": "the same sign in all, with a spread of 0.26 eV, or 31% of its mean size"}, "relaxed_structure": {"r²SCAN": {"bonds_angstrom": {"Al299": {"O167": 1.78, "O227": 1.84, "O154": 1.88, "O198": 1.88, "O252": 1.92, "O132": 1.96}}, "new_bonds_between_host_atoms_angstrom": {"Ti88–O252": 2.15, "Ti110–O252": 2.46, "Ti118–O198": 2.01, "Ti119–O252": 2.29, "Ti128–O252": 2.28, "Zr150–O190": 2.59, "O163–Zr264": 2.55, "Zr175–O234": 2.26, "Zr218–O280": 2.79}, "broken_bonds_angstrom": {"Ti128–O167": 3.09, "O132–Zr203": 3.28, "O137–Zr152": 3.02, "Zr150–O252": 4.7, "O154–Zr266": 2.83, "Zr162–O198": 5.25, "O163–Zr170": 3.58, "O169–Zr220": 3.29, "Zr175–O252": 4.26, "Zr195–O198": 4.41}, "largest_move_of_a_host_atom_angstrom": {"within 5 Å": 2.99, "beyond": 0.77}, "near_atoms_angstrom": {"Al299": [0.0, 0.0, 0.0], "O167": [1.66, 0.64, 0.08], "O227": [-1.77, -0.48, 0.03], "O154": [-0.49, 1.81, 0.02], "O198": [0.57, -1.79, 0.08], "O252": [0.12, -0.15, -1.91], "O132": [-0.06, 0.03, 1.96], "Zr175": [-0.53, -2.02, 1.86], "Ti128": [-0.2, 2.11, -1.9], "Zr266": [1.55, 1.46, 1.95], "Ti119": [-2.1, -0.7, -1.91], "Ti110": [2.53, 0.18, -1.53], "Zr203": [-2.53, 1.52, 0.42], "Ti118": [0.57, -2.4, -1.84], "N127": [-2.38, 1.46, -1.93], "N120": [1.8, 2.35, -1.99], "N114": [-1.5, -2.67, -1.96]}}}, "other_minima_without_the_electronic_search": {"r²SCAN": [{"eV_higher": 3.09, "bonded_to": "five O"}]}, "electrons": {"HSE06": {"oxide_edges_nearest_the_defect_in_the_clean_stack_eV": {"valence": -2.93, "conduction": 2.13}, "those_edges_as_the_layer_of_defects_shifts_them_eV": {"valence": -3.71, "conduction": 1.36}, "peaks_that_it_adds_in_that_gap": "none found", "bader_charges": {"Al299": 2.57, "O167": -1.39, "O227": -1.46, "O154": -1.44, "O198": -1.46, "O252": -1.54, "O132": -1.45}, "their_changes_from_the_clean_stack": {"O167": -0.19, "O227": -0.17, "O154": -0.16, "O198": -0.11, "O252": -0.25, "O132": -0.1}, "spin_on_the_near_atoms_muB": 0.0, "shift_of_the_oxide's_bands_eV_by_distance_from_that_interface": {"4 Å": -0.74, "7 Å": -0.73, "10 Å": -0.61, "13 Å": -0.47, "16 Å": -0.33}}, "LAK": {"oxide_edges_nearest_the_defect_in_the_clean_stack_eV": {"valence": -2.32, "conduction": 1.77}, "those_edges_as_the_layer_of_defects_shifts_them_eV": {"valence": -3.01, "conduction": 1.09}, "peaks_that_it_adds_in_that_gap": [{"eV": -2.66, "state": "filled", "states_on_the_near_atoms": 0.5, "mostly_on": ["O167", "O154"]}], "bader_charges": {"Al299": 2.59, "O167": -1.38, "O227": -1.46, "O154": -1.43, "O198": -1.46, "O252": -1.53, "O132": -1.45}, "their_changes_from_the_clean_stack": {"O167": -0.19, "O227": -0.18, "O154": -0.17, "O198": -0.12, "O252": -0.25, "O132": -0.1}, "spin_on_the_near_atoms_muB": 0.0, "shift_of_the_oxide's_bands_eV_by_distance_from_that_interface": {"4 Å": -0.65, "7 Å": -0.6, "10 Å": -0.51, "13 Å": -0.4, "16 Å": -0.27}}, "r²SCAN": {"oxide_edges_nearest_the_defect_in_the_clean_stack_eV": {"valence": -2.21, "conduction": 1.78}, "those_edges_as_the_layer_of_defects_shifts_them_eV": {"valence": -2.88, "conduction": 1.12}, "peaks_that_it_adds_in_that_gap": [{"eV": -2.53, "state": "filled", "states_on_the_near_atoms": 0.4, "mostly_on": ["O167", "O154"]}], "bader_charges": {"Al299": 2.58, "O167": -1.37, "O227": -1.44, "O154": -1.42, "O198": -1.44, "O252": -1.51, "O132": -1.44}, "their_changes_from_the_clean_stack": {"O167": -0.2, "O227": -0.18, "O154": -0.17, "O198": -0.12, "O252": -0.26, "O132": -0.11}, "spin_on_the_near_atoms_muB": 0.0, "shift_of_the_oxide's_bands_eV_by_distance_from_that_interface": {"4 Å": -0.64, "7 Å": -0.59, "10 Å": -0.5, "13 Å": -0.39, "16 Å": -0.27}}, "PBEsol": {"oxide_edges_nearest_the_defect_in_the_clean_stack_eV": {"valence": -1.93, "conduction": 1.55}, "those_edges_as_the_layer_of_defects_shifts_them_eV": {"valence": -2.5, "conduction": 0.98}, "peaks_that_it_adds_in_that_gap": "none found", "bader_charges": {"Al299": 2.53, "O167": -1.32, "O227": -1.39, "O154": -1.36, "O198": -1.39, "O252": -1.46, "O132": -1.38}, "their_changes_from_the_clean_stack": {"O167": -0.2, "O227": -0.18, "O154": -0.17, "O198": -0.13, "O252": -0.26, "O132": -0.11}, "spin_on_the_near_atoms_muB": 0.0, "shift_of_the_oxide's_bands_eV_by_distance_from_that_interface": {"4 Å": -0.56, "7 Å": -0.52, "10 Å": -0.44, "13 Å": -0.34, "16 Å": -0.23}}}, "run_times": ["search of the defect's forms with the learned potential PET-MAD (298 atoms): 283 s on 16 vCPUs (AMD EPYC).", "relaxation with r²SCAN, 6 runs (298 atoms): 122 to 3,977 s each on 16 vCPUs (AMD EPYC, AMD EPYC 9755, Intel Xeon, Intel Xeon 6975P-C, Intel Xeon Platinum 8259CL).", "single point with r²SCAN, 4 runs (298 atoms): 236 to 1,274 s each on 32 vCPUs (AMD EPYC, AMD EPYC 9755).", "relaxations with a learned potential, and not DFT (298 atoms): 13 s on one shared H100.", "single point with HSE06 (298 atoms): 178 s on one H200.", "run in the DFT code that needed a larger machine (298 atoms): 6,177 s on 60 vCPUs (Intel Xeon).", "single point with HSE06 (298 atoms): 296 s on one H100.", "single point with LAK, 2 runs (298 atoms): 547 to 1,850 s each on 32 vCPUs (AMD EPYC, AMD EPYC 9755).", "single point with PBEsol, 2 runs (298 atoms): 448 to 1,299 s each on 32 vCPUs (AMD EPYC, AMD EPYC 9755)."]}